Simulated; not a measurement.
{"formula": "SrAl2TeO6", "space_group": "C2/c", "property": "spin–orbit splittings at the band edges", "method": {"name": "r²SCAN with spin–orbit coupling", "program": "dft", "known_error": "In our tests on 11 semiconductors with no atom heavier than tellurium, r²SCAN's split-off energies were typically 5% under the measured ones (in Carrier and Wei, arXiv:cond-mat/0403409), while its gaps are usually too narrow, and its spin splittings have had only one test against measurement (Sakano et al., arXiv:1205.3005)."}, "notes": ["The bands, and so the gap, were made self-consistent with spin–orbit coupling, with no atom moved.", "The crystal has an inversion, which with time reversal keeps every level twofold, so no band's spins are split.", "Coordinates of k are in the reciprocal axes of the conventional cell.", "The remaining notes are on the crystal's structure and ground state.", "The gap in r²SCAN is typically 20 to 30% too narrow, by our tests."], "structure": {"cell": {"a": 10.398, "b": 9.767, "c": 5.727, "beta": 106.48}, "sites": [["Sr", "4e", 0, 0.158, 0.25], ["Al", "8f", 0.2162, 0.0935, 0.7994], ["Te", "4e", 0, 0.6308, 0.25], ["O", "8f", 0.115, 0.2388, 0.6688], ["O", "8f", 0.1169, 0.3524, 0.1063], ["O", "8f", 0.1682, 0.0147, 0.0392]], "relaxed_in": "r²SCAN", "starting_structure": "a calculated one from the Alexandria database"}, "values": {"r²SCAN_gap_without_the_coupling_eV": 3.81, "r²SCAN_gap_with_the_coupling_eV": 3.79, "valence_top_at": "zone-boundary point k = (0.5, 0.5, 0)", "conduction_bottom_at": "near k = (0.64, 0.01, −0.02)", "valence_spin_splitting_meV": 0, "valence_spin_splitting_coefficient_α_eV_Å": 0, "conduction_spin_splitting_meV": 0, "conduction_spin_splitting_coefficient_α_eV_Å": 0}, "ground_state": {"method": "r²SCAN", "program": "dft", "energy_above_hull_meV_per_atom": 50, "magnetic_order": "none"}, "notes_on_the_results": {"notes": ["Without the coupling, neither edge is a threefold level that lies clear of the other bands, so no split-off energy is given."]}, "run_times": {"this_property": ["r²SCAN+SOC single point with band energies (20 atoms, 36 k-points, with a search for the band edges over many further k-points): 19 s on 16 vCPUs (AMD EPYC)."]}}